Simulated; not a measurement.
{"formula": "Zr6Fe2Au", "space_group": "Immm", "property": "altermagnetism and spin splitting", "method": {"name": "r²SCAN", "program": "dft", "known_error": "Its classing of a given order agreed with a second analysis for all 137 antiferromagnets in our tests, so it is as sure as the calculated order and structure."}, "notes": ["The values leave out spin–orbit coupling.", "The remaining notes are on the crystal's structure and ground state.", "r²SCAN puts the magnetic metals Cr, Fe and Co too low in energy beside many of their compounds, so one that has been made can seem unstable, most of all where that element is among its competing phases.", "r²SCAN can give a metal moments that are too large, or that the real one lacks, and can choose the wrong order."], "caution": "The crystal's structure or ground state is in some doubt; see the notes after the results.", "structure": {"cell": {"a": 8.438, "b": 8.669, "c": 9.777}, "sites": [["Zr", "8l", 0, 0.3005, 0.2358], ["Zr", "8m", 0.1928, 0, 0.1706], ["Zr", "8n", 0.2948, 0.3097, 0], ["Fe", "4g", 0, 0.1659, 0], ["Fe", "4i", 0, 0, 0.3763], ["Au", "2b", 0, 0.5, 0.5], ["Au", "2d", 0.5, 0, 0.5]], "relaxed_in": "r²SCAN", "starting_structure": "a calculated one from the Alexandria database"}, "values": {"is_altermagnet": false, "largest_spin_moment_within_a_sphere_μB": 1.77}, "ground_state": {"method": "r²SCAN", "program": "dft", "energy_above_hull_meV_per_atom": 122, "magnetic_order": "antiferromagnetic"}, "notes_on_the_results": {"notes": ["In the calculated order, spins are parallel out to 2.42 Å, and opposed in all of the Fe1–Fe1 pairs at 2.88 Å and in half of the Fe1–Fe2 pairs at 3.95 Å. An element's sites are numbered as they come in the structure. The real crystal's pattern can be another.", "It isn't an altermagnet, since a translation takes one spin's atoms to the other's, which makes the two spins' bands the same at every k-point. None of the orders that were searched is one.", "The remaining notes are on the crystal's structure and ground state.", "In its magnetic order, a distortion shifts atoms by up to 0.02 Å, which is averaged out in the structure that is given."]}}